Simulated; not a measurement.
{"conductor": "W (bcc)", "boundary": "Σ79 (11 1 6)[11-2] symmetric tilt boundary", "disorientation_deg": 34.0, "series": ["The resistance of grain boundaries in W (bcc): symmetric tilt about [11-2]", "The resistance of the Σ79 (11 1 6)[11-2] symmetric tilt boundary in cubic conductors"], "method": "Landauer transmission at zero bias between two semi-infinite perfect crystals, from plane-wave PAW DFT in our DFT code, in r²SCAN, PBEsol, LAK (the meta-GGA of Lebeda, Aschebrock and Kümmel) and PBEsol+SOC (with spin–orbit coupling), all on one structure. The junction's potential comes from a slab of 194 atoms, with about 15 Å or more of each crystal, k-points that span 38 Å or more, a Gaussian smearing of 0.1 eV and no search for lower electronic states. Each crystal's potential comes from a bulk run of its own. The plane waves fade out smoothly around 330 eV in r²SCAN, 330 eV in PBEsol, 570 eV in LAK and 330 eV in PBEsol+SOC. The conductance per area, G, is averaged over the electrons' energies at 300 K, with the atoms at rest, and is summed over 605 inequivalent k-points in r²SCAN, which the program refined. With G₁ and G₂ the perfect crystals' ballistic conductances, the specific resistance is 1/G − (1/G₁ + 1/G₂)/2, a formula that takes the arriving electrons' directions to be randomised. 1 fΩ m² is 10⁻¹⁵ Ω m². In r²SCAN, PBEsol, LAK and PBEsol+SOC we left out the program's second self-consistent run, at 300 K and on refined k-points.", "structure_found_by": "The clean boundary is flat, ordered and at 0 K. 2,219 trials on interatomic potentials, ranked by the learned potential PET-MAD, proposed its forms. r²SCAN relaxed the best in a periodic bicrystal, whose boundaries are about 13 Å apart, and this is the lowest that ended soundly, or the simplest that ties with it. It was then set between two perfect crystals at r²SCAN's lattice, which were held at the offset of that bicrystal's grains, and r²SCAN relaxed the 19 Å between them again, in a slab with about 7 Å or more of each.", "tests": "On 15 ordered grain boundaries in 11 conductors, 25 Å of each crystal in the slab changed the resistance by at most 0.5%. Relaxing a region about 10 Å thicker around each of those boundaries changed its resistance by at most 2%. As a second code, SIESTA with TBtrans repeated 200 of our smaller ordered boundaries in PBEsol, on the same structures and by the same formula. Of those, 95 had a guest, and 183 were drawn at random. It gave no result on 2 more. Our DFT code's whole resistance differed from SIESTA's by a median 1.3%, and by at most 20%.", "lab_check": "This method missed its lab check. As a share of what measured polycrystals show for each boundary crossed, which is itself uncertain by up to twofold, the median resistance of clean coincidence boundaries was about 90% in Al, 20% in Cu and 20% in Ni. Against less certain measurements it was about 50% in Au and 80% in Mo. Aluminium's coherent twin resisted 9 times as much as in its one measurement, in each of two programs. Earlier studies by this method missed too, as real boundaries in bulk metals resisted more than the calculated ones.", "results": {"r²SCAN": {"specific_resistance_fOhm_m2": 1.3, "conductance_per_fOhm_m2": 0.4032, "perfect_crystal's_ballistic_conductance_per_fOhm_m2": 0.846, "percent_of_channels_reflected": 52.3, "program's_estimate_of_the_k_sum's_error_in_the_conductance_percent": 0.8}, "PBEsol": {"specific_resistance_fOhm_m2": 1.22, "conductance_per_fOhm_m2": 0.4351, "perfect_crystal's_ballistic_conductance_per_fOhm_m2": 0.928, "percent_of_channels_reflected": 53.1, "program's_estimate_of_the_k_sum's_error_in_the_conductance_percent": 0.8}, "LAK": {"specific_resistance_fOhm_m2": 1.52, "conductance_per_fOhm_m2": 0.3486, "perfect_crystal's_ballistic_conductance_per_fOhm_m2": 0.74, "percent_of_channels_reflected": 52.9, "program's_estimate_of_the_k_sum's_error_in_the_conductance_percent": 0.8}, "PBEsol+SOC": {"specific_resistance_fOhm_m2": 1.46, "conductance_per_fOhm_m2": 0.3663, "perfect_crystal's_ballistic_conductance_per_fOhm_m2": 0.788, "percent_of_channels_reflected": 53.5, "program's_estimate_of_the_k_sum's_error_in_the_conductance_percent": 0.8}}, "range_across_methods_as_percent_of_their_mean": 21.6, "resistivity_that_one_such_boundary_across_a_line_every_10_nm_would_add_uOhm_cm": {"r²SCAN": 13.0, "PBEsol": 12.2, "LAK": 15.2, "PBEsol+SOC": 14.6}, "copper_calculated_likewise": {"boundary": "Σ5 (210)[001] symmetric tilt boundary", "specific_resistance_fOhm_m2": {"r²SCAN": 0.142, "PBEsol": 0.14, "LAK": 0.146}, "this_boundary's_over_that": {"r²SCAN": 9.2, "PBEsol": 8.7, "LAK": 10}}, "the_boundary": {"about": "In r²SCAN, for the clean boundary in the periodic bicrystal. A bond joins atoms within 3.83 Å. An atom is disturbed if its neighbours lie, as a root mean square, over a tenth of the shortest bond from their places in either grain.", "lattice_constants_A": [3.169, 3.169, 3.169], "energy_J_m2": 3.038, "excess_volume_A3_per_A2": 0.37, "repeat's_area_A2": 63.1, "the_boundary's_plane_is": "no mirror or glide plane", "disturbed_atoms_per_nm2": 31.7, "net_bonds_missing_per_nm2": 9.5, "shortest_distances_A": {"bicrystal": {"W–W": 2.43}, "bulk": {"W–W": 2.74}}}, "its_electrons": {"method": "r²SCAN", "percent_reflected_at_0.15_eV_below_the_Fermi_level_at_it_and_0.15_eV_above": [51, 52, 56], "least_and_most_Bader_charge_e": {"between_the_crystals": {"W": [-0.2, 0.1]}, "in_the_lower_crystal": {"W": 0.01}}}, "structure": {"repeat_in_the_plane_A": [[7.7624, 0.0, 0.0], [1.2937, 8.131, 0.0]], "lower_crystal": {"fills_the_heights_below_A": 3.596, "vectors_A": [[-7.7624, 0.0, 0.0], [-1.2937, -8.131, 0.0], [1.2937, 2.8819, 0.2521]], "atoms_A": [["W", 5.811, 4.095, 6.747]]}, "atoms_between_A": [["W", 3.22, 2.039, 3.719], ["W", 4.518, 4.918, 3.969], ["W", 5.808, 7.799, 4.222], ["W", 5.809, 2.548, 4.477], ["W", 7.1, 5.428, 4.729], ["W", 7.1, 0.182, 4.983], ["W", 0.633, 3.061, 5.233], ["W", 1.926, 5.946, 5.482], ["W", 1.926, 0.701, 5.742], ["W", 3.215, 3.58, 5.999], ["W", 4.508, 6.462, 6.242], ["W", 4.509, 1.216, 6.489], ["W", 5.805, 4.092, 6.74], ["W", 7.101, 6.984, 6.993], ["W", 7.107, 1.733, 7.261], ["W", 8.39, 4.604, 7.497], ["W", 1.926, 7.502, 7.747], ["W", 1.924, 2.251, 8.026], ["W", 3.208, 5.129, 8.261], ["W", 4.503, 8.017, 8.511], ["W", 4.51, 2.751, 8.757], ["W", 5.793, 5.64, 8.979], ["W", 5.799, 0.402, 9.242], ["W", 7.1, 3.244, 9.543], ["W", 8.407, 6.12, 9.711], ["W", 0.654, 0.933, 10.057], ["W", 1.902, 3.805, 10.341], ["W", 3.21, 6.701, 10.518], ["W", 3.224, 1.45, 10.808], ["W", 4.506, 4.282, 10.951], ["W", 5.826, 7.238, 11.2], ["W", 5.83, 1.858, 11.649], ["W", 7.092, 4.746, 11.723], ["W", 8.411, 7.538, 11.812], ["W", 0.641, 2.544, 12.52], ["W", 2.041, 0.239, 12.936], ["W", 4.639, 5.906, 12.979], ["W", 3.404, 3.066, 13.0], ["W", 1.948, 5.525, 13.273], ["W", 7.179, 0.187, 14.108], ["W", 7.212, 5.377, 14.211], ["W", 5.896, 2.56, 14.313], ["W", 5.856, 7.682, 14.651], ["W", 4.508, 4.678, 15.113], ["W", 3.225, 1.818, 15.222], ["W", 3.238, 7.089, 15.414], ["W", 1.904, 4.199, 15.634], ["W", 0.668, 1.405, 15.947], ["W", 8.449, 6.61, 16.21], ["W", 7.132, 3.746, 16.45], ["W", 5.822, 0.87, 16.696], ["W", 5.837, 6.129, 16.966], ["W", 4.53, 3.197, 17.242], ["W", 3.243, 0.323, 17.458], ["W", 3.231, 5.581, 17.715], ["W", 1.94, 2.697, 17.966], ["W", 1.947, 7.951, 18.205], ["W", 8.414, 5.068, 18.465], ["W", 7.12, 2.185, 18.715], ["W", 7.127, 7.442, 18.967], ["W", 5.831, 4.555, 19.229], ["W", 4.534, 1.666, 19.484], ["W", 4.532, 6.921, 19.726], ["W", 3.241, 4.037, 19.978], ["W", 1.946, 1.156, 20.227], ["W", 1.949, 6.405, 20.484], ["W", 0.654, 3.524, 20.737], ["W", 7.127, 0.638, 20.985], ["W", 7.123, 5.889, 21.239], ["W", 5.831, 3.004, 21.492], ["W", 4.536, 0.122, 21.743], ["W", 4.537, 5.372, 21.998], ["W", 3.242, 2.49, 22.252], ["W", 3.245, 7.74, 22.504], ["W", 1.951, 4.862, 22.753]], "upper_crystal": {"fills_the_heights_above_A": 22.878, "vectors_A": [[7.7624, 0.0, 0.0], [1.2937, 8.131, 0.0], [-1.2937, -2.8819, 0.2521]], "atoms_A": [["W", 3.245, 4.036, 19.979]]}}, "run_times": ["r²SCAN relaxation between two leads, in our DFT code (131 atoms): 21 s on one H100.", "r²SCAN transmission in our DFT code (194 atoms): 362 s on one H100.", "PBEsol transmission in our DFT code (194 atoms): 324 s on one H100.", "LAK transmission in our DFT code (194 atoms): 437 s on one H100.", "PBEsol+SOC transmission in our DFT code (194 atoms): 1,838 s on one H100."]}